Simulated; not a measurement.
{"material": "amorphous Fe₇₀B₂₅Ni₅", "nominal_atomic_percent": {"B": 25.0, "Fe": 70.0, "Ni": 5.0}, "how_its_cells_were_made": "The learned potential PET-OMat-S 1.0 cooled 4 melts of about 100 atoms (starting temperature 2400 to 2500 K) at 66 to 69 K/ps, with its pressure corrected to DFT's, to 45% of their starting temperature, and then to 300 K in a few ps. VASP, in r²SCAN at one k-point, with collinear spin from a ferromagnetic start, then relaxed each glass's atoms and volume at 0 K. So fast a quench leaves more disorder than a real glass has, and the composition may really crystallise or unmix.", "cell": "Number 3 of 4. One cell's values scatter about the glass's.", "atoms_in_the_cell": {"B": 24, "Fe": 68, "Ni": 5}, "structure": {"method": "A learned potential's quench, relaxed in r²SCAN by VASP.", "cubic_cell_side_angstrom": 9.959, "positions_angstrom": {"B": [[8.44, 5.55, 2.22], [7.22, 6.42, 5.43], [9.78, 7.72, 9.76], [5.27, 0.88, 9.91], [0.38, 1.3, 1.38], [5.27, 9.65, 6.78], [4.33, 5.8, 6.51], [5.71, 3.79, 7.94], [2.21, 5.25, 9.01], [2.77, 2.75, 2.37], [3.14, 7.3, 4.3], [2.32, 4.31, 3.06], [0.21, 5.34, 6.62], [1.09, 2.38, 8.49], [9.68, 8.1, 4.44], [3.61, 7.99, 1.35], [5.11, 5.13, 0.92], [5.85, 8.24, 3.24], [7.42, 3.01, 0.4], [0.65, 8.99, 8.8], [4.8, 3.28, 4.66], [8.44, 2.37, 6.67], [2.9, 0.62, 4.36], [6.66, 7.18, 8.54]], "Fe": [[6.12, 1.77, 1.58], [8.97, 7.1, 6.26], [2.14, 0.73, 2.31], [6.16, 4.95, 4.42], [9.59, 7.51, 2.25], [8.88, 4.47, 0.59], [8.5, 3.84, 3.48], [1.1, 6.57, 4.86], [7.71, 3.38, 8.29], [8.4, 4.52, 6.09], [2.86, 7.19, 9.4], [6.52, 3.01, 6.06], [1.62, 0.83, 9.64], [6.81, 8.15, 6.61], [2.78, 7.13, 6.37], [0.79, 8.87, 6.34], [2.44, 1.54, 6.94], [5.98, 9.21, 8.77], [7.38, 0.92, 9.58], [4.98, 1.63, 8.0], [4.38, 1.38, 3.12], [9.7, 0.84, 7.69], [0.4, 3.03, 6.68], [5.33, 3.27, 9.89], [6.52, 2.35, 3.79], [5.17, 7.24, 5.07], [7.64, 7.93, 0.31], [3.63, 1.9, 0.71], [1.58, 8.64, 1.13], [8.65, 9.59, 5.59], [7.6, 8.02, 4.19], [2.9, 3.23, 8.71], [0.98, 1.0, 5.04], [6.35, 5.62, 7.07], [8.46, 1.98, 1.98], [3.69, 9.46, 9.8], [4.62, 1.4, 5.61], [8.67, 6.11, 8.5], [1.31, 3.19, 0.84], [6.71, 5.24, 9.53], [2.27, 6.68, 2.46], [3.93, 8.89, 3.23], [3.08, 4.77, 0.95], [0.42, 4.4, 8.58], [4.62, 6.44, 2.59], [0.76, 4.23, 4.75], [6.15, 9.82, 4.68], [8.66, 1.84, 4.74], [4.63, 7.69, 7.65], [2.24, 4.88, 6.83], [9.72, 0.0, 3.08], [3.56, 9.21, 5.75], [1.65, 8.75, 3.92], [4.29, 5.27, 8.65], [9.37, 2.24, 9.66], [9.35, 9.7, 0.48], [8.56, 8.73, 8.15], [4.52, 3.81, 2.63], [3.47, 5.24, 4.58], [0.89, 6.93, 7.9], [5.16, 7.12, 0.2], [5.43, 9.27, 1.41], [7.07, 0.78, 6.95], [7.52, 9.65, 2.34], [6.75, 4.28, 1.95], [0.47, 5.07, 2.48], [0.68, 2.55, 3.06], [8.79, 6.06, 4.12]], "Ni": [[4.28, 3.75, 6.55], [2.45, 9.17, 7.92], [0.83, 6.07, 0.35], [2.8, 2.77, 4.48], [6.95, 6.83, 2.19]]}}, "density": {"method": "The volume that VASP's r²SCAN gave after the learned potential's quench.", "known_error": "Against 31 measured amorphous metals it was 3% high on average, and its root-mean-square error in a change was 9%.", "g_per_cm3": 7.31}}